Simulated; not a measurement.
{"formula": "ZnAl2Se2S2", "space_group": "C2", "property": "electronic permittivity and Born charges", "method": {"name": "HSE06 perturbation theory, with the ions held, on the structure from r²SCAN", "program": "dft", "known_error": "In our tests of HSE06 on 19 crystals without moments, the electronic permittivity was typically 2% from the measured one, and at worst 35% too low."}, "notes": ["The indices and the reflectance, at normal incidence, hold well below the gap and above the vibrations, and the polarisability is by Clausius and Mossotti's relation. A single permittivity is a mean over directions, and the single index and the reflectance follow from the mean electronic permittivity. The principal indices are listed lowest first, and the birefringence is their spread.", "Tensors have x along a and y in the plane of a and b, and a Born tensor is that of the atom at its site's listed position, with a row for each direction of the field. An element's sites are numbered in the structure's order.", "The structure's stability wasn't tested in HSE06.", "The remaining notes are on the crystal's structure and ground state.", "The gap in r²SCAN is typically 20 to 30% too narrow, by our tests."], "caution": "Some of these results are doubtful; see the notes after them.", "values": {"electronic_permittivity": 5.07, "refractive_index": 2.25, "principal_refractive_indices": [2.243, 2.248, 2.264], "birefringence": 0.021, "reflectance_below_the_gap": 0.148, "electronic_polarisability_Å3_per_formula_unit": 21.7, "electronic_permittivity_tensor": [[5.03, 0, 0], [0, 5.05, 0], [0, 0, 5.13]], "born_charges_e": [{"site": "Zn", "mean": 2.05, "tensor": [[2.15, 0, -0.17], [0, 1.78, 0], [0.29, 0, 2.22]]}, {"site": "Al1", "mean": 2.54, "tensor": [[2.61, 0, 0.33], [0, 2.32, 0], [-0.47, 0, 2.7]]}, {"site": "Al2", "mean": 2.53, "tensor": [[2.29, 0, -0.04], [0, 3.05, 0], [0.04, 0, 2.26]]}, {"site": "Se", "mean": -1.64, "tensor": [[-1.26, 0.6, -0.11], [0.5, -1.62, 0.06], [-0.04, 0.11, -2.03]]}, {"site": "S", "mean": -1.92, "tensor": [[-2.26, -0.16, 0.05], [-0.09, -1.95, 0.6], [0.12, 0.53, -1.55]]}]}, "structure": {"cell": {"a": 7.628, "b": 10.602, "c": 5.439, "beta": 134.18}, "sites": [["Zn", "2a", 0, 0, 0], ["Al", "2a", 0, 0.4998, 0], ["Al", "2b", 0, 0.7402, 0.5], ["Se", "4c", 0.2345, 0.3641, 0.4903], ["S", "4c", 0.2372, 0.624, 0.9884]], "relaxed_in": "r²SCAN", "starting_structure": "a calculated one from the Materials Project"}, "ground_state": {"method": "r²SCAN", "program": "dft", "energy_above_hull_meV_per_atom": 9, "magnetic_order": "none"}, "notes_on_the_results": {"notes": ["Those differ slightly, which adds to the error of any difference between the runs, and can by itself fail a check.", "The field's first k-mesh was too coarse, so HSE06's response is from a finer one.", "The remaining notes are on the crystal's structure and ground state.", "Learned potentials relaxed some other structures of this formula and put them higher, and DFT didn't calculate them, so one may still be lower."]}, "run_times": {"this_property": ["HSE06 single point (7 atoms, 16 k-points): 9 s on 16 vCPUs (AMD EPYC).", "HSE06 DFPT permittivity and Born charges with their ground state (7 atoms, 16 k-points): 3.9 min on 16 vCPUs (AMD EPYC).", "HSE06 DFPT permittivity and Born charges with their ground state (7 atoms, 75 k-points, further k-points of its own for the field's response): 80 s on 16 vCPUs (AMD EPYC).", "Together these used 86 vCPU-minutes."]}}